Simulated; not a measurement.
{"formula": "C5H8N4OS", "space_group": "P2_1/c", "property": "relaxed structure and formation energy", "method": {"name": "r²SCAN+rVV10", "program": "dft", "known_error": "On molecular and organic crystals with hydrogen in our tests, none with a Hubbard U, it put 14 formation energies 0.1 eV per atom below their measured enthalpies, and made volumes 5% too small, on average. Its competing phases and elements may have used any of our builds. Put on one zero, their energies agreed within 0.13 meV per atom in nine of ten, but about one magnetic run in fifty ended in another state."}, "notes": ["The hull is built from a list of measured and predicted phases of these elements, in the same method. Most of those were relaxed by a learned potential and then loosely by DFT, which in a few left the potential's cell as it was.", "The formation energy leaves out zero-point energy, which matters with so much hydrogen, and in our tests those of compounds rich in N–H bonds lay 0.06 to 0.19 eV per atom below their measured enthalpies.", "The cohesive energy is relative to free atoms, and not to free molecules.", "An organic compound can lie far above the hull and still keep, since its bonds change only over high barriers.", "The groups are judged by their atoms' distances, and leave out bonds to metals.", "A label such as C1 counts that element's sites, in the structure's order.", "The formation energy is relative to graphite, H₂ molecules, O₂ molecules, N₂ molecules and orthorhombic S₈.", "Our list of phases has no other structure of this formula, so none was compared.", "In a crystal of molecules, the gap in r²SCAN+rVV10 was typically 35 to 45% narrower than by G₀W₀ in our tests."], "structure": {"cell": {"a": 4.956, "b": 18.639, "c": 7.928, "beta": 90.74}, "sites": [["C", "4e", 0.084, 0.1629, 0.3755], ["C", "4e", 0.0536, 0.6265, 0.4108], ["C", "4e", 0.0962, 0.6806, 0.2715], ["C", "4e", 0.2403, 0.0868, 0.5689], ["C", "4e", 0.2652, 0.2079, 0.4501], ["H", "4e", 0.0468, 0.7339, 0.3201], ["H", "4e", 0.0951, 0.5562, 0.673], ["H", "4e", 0.1679, 0.5183, 0.1237], ["H", "4e", 0.2305, 0.4947, 0.555], ["H", "4e", 0.3077, 0.2368, 0.9204], ["H", "4e", 0.308, 0.6807, 0.2336], ["H", "4e", 0.4226, 0.0257, 0.7476], ["H", "4e", 0.4653, 0.6102, 0.4398], ["O", "4e", 0.1737, 0.1121, 0.0346], ["N", "4e", 0.0702, 0.0948, 0.4416], ["N", "4e", 0.2649, 0.0276, 0.6636], ["N", "4e", 0.2633, 0.5447, 0.6048], ["N", "4e", 0.2753, 0.5943, 0.4711], ["S", "4e", 0.4306, 0.164, 0.614]], "relaxed_in": "r²SCAN+rVV10", "before_relaxation": {"source": "a measured one from the Crystallography Open Database", "space_group": "P2_1/c", "cell": {"a": 4.968, "b": 18.879, "c": 8.291, "beta": 91.45}, "sites": [["C", "4e", 0.0557, 0.1616, 0.3747], ["C", "4e", 0.0712, 0.625, 0.4043], ["C", "4e", 0.1264, 0.6753, 0.2677], ["C", "4e", 0.2239, 0.0903, 0.5639], ["C", "4e", 0.2249, 0.2079, 0.4459], ["H", "4e", 0.097, 0.7224, 0.31], ["H", "4e", 0.142, 0.5671, 0.664], ["H", "4e", 0.187, 0.5046, 0.125], ["H", "4e", 0.224, 0.5064, 0.573], ["H", "4e", 0.255, 0.2469, 0.916], ["H", "4e", 0.303, 0.6727, 0.241], ["H", "4e", 0.383, 0.0344, 0.725], ["H", "4e", 0.442, 0.6079, 0.451], ["O", "4e", 0.1576, 0.1118, 0.0529], ["N", "4e", 0.0537, 0.0945, 0.4415], ["N", "4e", 0.26, 0.0333, 0.6572], ["N", "4e", 0.2656, 0.5507, 0.6106], ["N", "4e", 0.2848, 0.5963, 0.4767], ["S", "4e", 0.3981, 0.1687, 0.6053]]}}, "values": {"formation_energy_eV_per_atom": -0.172, "energy_above_hull_meV_per_atom": 186, "cohesive_energy_eV_per_atom": 4.51, "band_gap_eV": 3.64, "gap_is_direct": true, "least_direct_gap_eV": 3.64, "density_g_per_cm3": 1.56, "volume_Å3_per_atom": 9.64, "magnetic_order": "none", "covalent_groups_of_non_metals_per_formula_unit": {"C5H8N4OS": 1}, "dimensions_of_bonding": 0, "is_polar": false, "nearest_neighbours_Å": {"H–N": 1.02, "C–H": 1.08, "C–O": 1.24, "C–N": 1.32, "C–C": 1.36, "C–S": 1.73}, "neighbours": {"C1": "2 C at 1.36 and 1.50 Å and 1 N at 1.38 Å", "C2": "1 O at 1.24 Å, 1 N at 1.34 Å (O–C–N 122°) and 1 C at 1.51 Å", "C3": "2 H at 1.09 and 1.10 Å (108° apart) and 2 C at 1.50 and 1.51 Å (C–C–C 110°)", "C4": "2 N at 1.32 and 1.34 Å (125° apart) and 1 S at 1.76 Å", "C5": "1 H at 1.08 Å, 1 C at 1.36 Å and 1 S at 1.73 Å (C–C–S 110°)", "H1, H5 and H6": "1 C at 1.08 to 1.10 Å", "H2": "1 N at 1.02 Å, facing 1 N at 2.28 Å (N–H···N 154°)", "H3 and H7": "1 N at 1.02 to 1.03 Å, facing 1 N at 1.92 to 1.97 Å (N–H···N 167 to 170°)", "H4": "1 N at 1.02 Å, facing 1 O at 2.02 Å (N–H···O 162°)", "H8": "1 N at 1.02 Å, facing 1 O at 1.80 Å (N–H···O 154°)", "O": "1 C at 1.24 Å", "N1": "2 C at 1.32 and 1.38 Å (111° apart)", "N2": "2 H at 1.02 and 1.03 Å (122° apart) and 1 C at 1.34 Å", "N3": "2 H at 1.02 Å (106° apart) and 1 N at 1.41 Å", "N4": "1 H at 1.02 Å, 1 C at 1.34 Å and 1 N at 1.41 Å (C–N–N 121°)", "S": "2 C at 1.73 and 1.76 Å (89° apart)"}, "lowest_mixture_of_other_formulas": [{"formula": "C3H6N6", "space_group": "P2_1/c", "share_of_atoms": 0.307, "formation_energy_eV_per_atom": -0.23}, {"formula": "NH4CH2O2N", "space_group": "Ibam", "share_of_atoms": 0.289, "formation_energy_eV_per_atom": -0.731, "structure_is_from": "the Materials Project"}, {"formula": "C", "share_of_atoms": 0.175}, {"formula": "(NH4)2S5", "space_group": "P2_1/c", "share_of_atoms": 0.132, "formation_energy_eV_per_atom": -0.3, "structure_is_from": "the Materials Project"}, {"formula": "(NH4)2S", "space_group": "Fm-3m", "share_of_atoms": 0.097, "formation_energy_eV_per_atom": -0.377, "structure_is_from": "OQMD"}], "energy_above_that_mixture_meV_per_atom": 186}, "measured": ["Measured at an unlisted temperature: a = 4.968 Å, b = 18.879 Å, c = 8.291 Å and β = 91.45° (Pallavi et al., IUCrData, 2016; COD 1543904). The relaxed volume is 5.8% smaller. In the measured cell, the relaxed fractional coordinates put every atom but H within 0.21 Å of its measured place, and every H within 0.35 Å. A measured place of H is often rough, above all where it was found with X-rays, which hardly see H and put it too near the atom that it is bonded to.", "Measured: volume 10.23 Å³/atom (293 K, diffraction)."], "notes_on_the_results": {"notes": ["DFT reaches this structure both by itself and after a learned potential has taken the relaxation's first steps. No distortion of lower symmetry was looked for, except any that an order of spins or orbitals brings, so the crystal may be unstable against one.", "Its volume ends 6% smaller than in the measured structure from which it began. The calculation leaves out thermal and zero-point expansion.", "The strongest bonds, judged by their lengths, form separate C₅H₈ON₄S groups, and the shortest contact between those is H–O at 1.80 Å. Between atoms other than H it is O–N at 2.75 Å.", "The relaxed crystal is itself among the listed phases, and the Materials Project or the COD lists a sample in its space group.", "No moments survive from a start with parallel spins.", "The band gap is direct, at a point near k = (0.46, 0, −0.21). The valence bands are as high at the zone-boundary point k = (0.5, 0, 0), to within 0.01 eV. Here k is in the reciprocal axes of the conventional cell."]}, "run_times": {"relaxation_and_ground_state": ["The learned potential PET-MAD, first guess at the structure, which DFT may not use (76 atoms): 25 s on 4 vCPUs (Intel Xeon).", "r²SCAN+rVV10 single point, 2 runs (76 atoms, 12 k-points, spin-polarised): 14 to 19 s each on 16 vCPUs (AMD EPYC).", "r²SCAN+rVV10 relaxation, 4 runs (76 atoms): from 28 s (12 k-points, 8 steps) to 55 s (64 k-points, 2 steps) on 16 vCPUs, summing to 2.9 min.", "r²SCAN+rVV10 single point with band energies, 3 runs (76 atoms, 18 k-points): from 19 s (bands at 27 k-points) to 44 s (bands at 52 k-points) on 16 vCPUs, summing to 86 s.", "Together these used 79 vCPU-minutes."]}}